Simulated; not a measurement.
{"series": "Responses to fields and strains: Al0.67Sc0.33N with 4 Mg on cation sites and 4 X on cation sites, in a cell of 48 formula units, stress-free", "what_changes": "the element X", "about": "These values are gathered from the members' own records, and the series may have further members that aren't given here. A pair of members is compared in the methods that have both. The methods disagree on it if two put it in opposite orders, each by more than any stated margin, and it's otherwise too close to tell if one is within that margin. Signs are counted likewise. A percentage is null where the mean size is within the margin. Agreement between methods doesn't show that they're right.", "quantities": [{"quantity": "the wurtzite phase's static permittivity along c", "methods_and_checks": ["DFT, for one domain at 0 K, from structures that the learned potential PET-MAD proposed. Each functional has its own relaxations. Against measurements, the static permittivity of stress-free cells in r²SCAN+rVV10 had errors of −35 to +15% (9 values) in AlN and its alloys."], "members": [{"member": "Ti", "r²SCAN+rVV10": 15.74, "r²SCAN": 15.38, "PBEsol": 19.44, "HSE06": 15.34}, {"member": "Hf", "r²SCAN+rVV10": 15.83, "r²SCAN": 15.43, "HSE06": 15.6}, {"member": "Si", "r²SCAN+rVV10": 13.38, "r²SCAN": 13.28, "PBEsol": 14.51, "LDA": 14.56, "HSE06": 13.17}], "agreement": {"margin": 0.05, "all methods": {"on_each_member's_sign": {"agree": 3, "disagree": 0}, "on_each_pair's_order": {"agree": 2, "disagree": 0, "too_close_to_tell": 1}}, "r²SCAN against r²SCAN+rVV10": {"on_each_member's_sign": {"agree": 3, "disagree": 0}, "on_each_pair's_order": {"agree": 2, "disagree": 0, "too_close_to_tell": 1}, "mean_difference": -0.287, "mean_absolute_difference_as_percent_of_the_mean_size": 1.9, "mean_absolute_difference_in_changes_between_members_as_percent_of_their_mean_size": 12.2}, "HSE06 against r²SCAN+rVV10": {"on_each_member's_sign": {"agree": 3, "disagree": 0}, "on_each_pair's_order": {"agree": 3, "disagree": 0}, "mean_difference": -0.28, "mean_absolute_difference_as_percent_of_the_mean_size": 1.9, "mean_absolute_difference_in_changes_between_members_as_percent_of_their_mean_size": 7.8}, "PBEsol against r²SCAN+rVV10": {"on_each_member's_sign": {"agree": 2, "disagree": 0}, "on_each_pair's_order": {"agree": 1, "disagree": 0}, "mean_difference": 2.42, "mean_absolute_difference_as_percent_of_the_mean_size": 16.6, "mean_absolute_difference_in_changes_between_members_as_percent_of_their_mean_size": 108.9}}}, {"quantity": "the wurtzite phase's e33, in C/m²", "methods_and_checks": ["DFT, for one domain at 0 K, from structures that the learned potential PET-MAD proposed. Each functional has its own relaxations. Against measurements, the constants e of stress-free cells in r²SCAN+rVV10 had errors of −13 to +24% (14 values) in AlN and its alloys."], "members": [{"member": "Ti", "r²SCAN+rVV10": 3.3, "r²SCAN": 3.07, "PBEsol": 4.18, "HSE06": 3.22}, {"member": "Hf", "r²SCAN+rVV10": 3.44, "r²SCAN": 3.21, "HSE06": 3.41}, {"member": "Si", "r²SCAN+rVV10": 2.62, "r²SCAN": 2.47, "PBEsol": 2.83, "LDA": 3.1, "HSE06": 2.59}], "agreement": {"margin": 0.015, "all methods": {"on_each_member's_sign": {"agree": 3, "disagree": 0}, "on_each_pair's_order": {"agree": 3, "disagree": 0}}, "r²SCAN against r²SCAN+rVV10": {"on_each_member's_sign": {"agree": 3, "disagree": 0}, "on_each_pair's_order": {"agree": 3, "disagree": 0}, "mean_difference": -0.203, "mean_absolute_difference_as_percent_of_the_mean_size": 6.5, "mean_absolute_difference_in_changes_between_members_as_percent_of_their_mean_size": 9.8}, "HSE06 against r²SCAN+rVV10": {"on_each_member's_sign": {"agree": 3, "disagree": 0}, "on_each_pair's_order": {"agree": 3, "disagree": 0}, "mean_difference": -0.0467, "mean_absolute_difference_as_percent_of_the_mean_size": 1.5, "mean_absolute_difference_in_changes_between_members_as_percent_of_their_mean_size": 6.1}, "PBEsol against r²SCAN+rVV10": {"on_each_member's_sign": {"agree": 2, "disagree": 0}, "on_each_pair's_order": {"agree": 1, "disagree": 0}, "mean_difference": 0.545, "mean_absolute_difference_as_percent_of_the_mean_size": 18.4, "mean_absolute_difference_in_changes_between_members_as_percent_of_their_mean_size": 98.5}}}, {"quantity": "the wurtzite phase's d33 with its plane clamped, in pm/V", "methods_and_checks": ["DFT, for one domain at 0 K, from structures that the learned potential PET-MAD proposed. Each functional has its own relaxations. Against measurements, the constants d of stress-free cells in r²SCAN+rVV10 had errors of −22 to +28% (9 values) in AlN and its alloys."], "members": [{"member": "Ti", "note": "Its own record lists a doubt. The wurtzite phase's softest strain has a modulus of 51 GPa in r²SCAN+rVV10, 61 GPa in r²SCAN, 9 GPa in PBEsol and 54 GPa in HSE06, so the constants d that involve it are uncertain.", "r²SCAN+rVV10": 22.84, "r²SCAN": 19.96, "PBEsol": 42.89, "HSE06": 21.79}, {"member": "Hf", "r²SCAN+rVV10": 24.58, "r²SCAN": 21.55, "HSE06": 24.32}, {"member": "Si", "r²SCAN+rVV10": 13.76, "r²SCAN": 12.54, "PBEsol": 17.06, "LDA": 19.17, "HSE06": 13.48}], "agreement": {"margin": 0.05, "all methods": {"on_each_member's_sign": {"agree": 3, "disagree": 0}, "on_each_pair's_order": {"agree": 3, "disagree": 0}}, "r²SCAN against r²SCAN+rVV10": {"on_each_member's_sign": {"agree": 3, "disagree": 0}, "on_each_pair's_order": {"agree": 3, "disagree": 0}, "mean_difference": -2.38, "mean_absolute_difference_as_percent_of_the_mean_size": 11.7, "mean_absolute_difference_in_changes_between_members_as_percent_of_their_mean_size": 16.7}, "HSE06 against r²SCAN+rVV10": {"on_each_member's_sign": {"agree": 3, "disagree": 0}, "on_each_pair's_order": {"agree": 3, "disagree": 0}, "mean_difference": -0.53, "mean_absolute_difference_as_percent_of_the_mean_size": 2.6, "mean_absolute_difference_in_changes_between_members_as_percent_of_their_mean_size": 7.3}, "PBEsol against r²SCAN+rVV10": {"on_each_member's_sign": {"agree": 2, "disagree": 0}, "on_each_pair's_order": {"agree": 1, "disagree": 0}, "mean_difference": 11.7, "mean_absolute_difference_as_percent_of_the_mean_size": 63.8, "mean_absolute_difference_in_changes_between_members_as_percent_of_their_mean_size": 184.5}}}, {"quantity": "the wurtzite phase's thickness coupling kt², in %", "methods_and_checks": ["DFT, for one domain at 0 K, from structures that the learned potential PET-MAD proposed. Each functional has its own relaxations. Against measurements, the coupling of stress-free cells in r²SCAN+rVV10 had errors of −4 to +94% (7 values) in AlN and its alloys."], "members": [{"member": "Ti", "r²SCAN+rVV10": 35.1, "r²SCAN": 31.1, "PBEsol": 51.0, "HSE06": 34.1}, {"member": "Hf", "r²SCAN+rVV10": 37.6, "r²SCAN": 33.6, "HSE06": 37.5}, {"member": "Si", "r²SCAN+rVV10": 23.3, "r²SCAN": 20.8, "PBEsol": 27.3, "LDA": 31.5, "HSE06": 23.0}], "agreement": {"margin": 0.15, "all methods": {"on_each_member's_sign": {"agree": 3, "disagree": 0}, "on_each_pair's_order": {"agree": 3, "disagree": 0}}, "r²SCAN against r²SCAN+rVV10": {"on_each_member's_sign": {"agree": 3, "disagree": 0}, "on_each_pair's_order": {"agree": 3, "disagree": 0}, "mean_difference": -3.5, "mean_absolute_difference_as_percent_of_the_mean_size": 10.9, "mean_absolute_difference_in_changes_between_members_as_percent_of_their_mean_size": 10.5}, "HSE06 against r²SCAN+rVV10": {"on_each_member's_sign": {"agree": 3, "disagree": 0}, "on_each_pair's_order": {"agree": 3, "disagree": 0}, "mean_difference": -0.467, "mean_absolute_difference_as_percent_of_the_mean_size": 1.5, "mean_absolute_difference_in_changes_between_members_as_percent_of_their_mean_size": 6.3}, "PBEsol against r²SCAN+rVV10": {"on_each_member's_sign": {"agree": 2, "disagree": 0}, "on_each_pair's_order": {"agree": 1, "disagree": 0}, "mean_difference": 9.95, "mean_absolute_difference_as_percent_of_the_mean_size": 34.1, "mean_absolute_difference_in_changes_between_members_as_percent_of_their_mean_size": 100.8}}}, {"quantity": "the wurtzite phase's C33, in GPa", "methods_and_checks": ["DFT, for one domain at 0 K, from structures that the learned potential PET-MAD proposed. Each functional has its own relaxations. Against measurements, the stiffness of stress-free cells in r²SCAN+rVV10 had errors of −16 to +14% (19 values) in AlN and its alloys."], "members": [{"member": "Ti", "r²SCAN+rVV10": 145.0, "r²SCAN": 154.0, "PBEsol": 98.0, "HSE06": 148.0}, {"member": "Hf", "r²SCAN+rVV10": 140.0, "r²SCAN": 149.0, "HSE06": 140.0}, {"member": "Si", "r²SCAN+rVV10": 190.0, "r²SCAN": 197.0, "PBEsol": 166.0, "LDA": 162.0, "HSE06": 192.0}], "agreement": {"margin": 1.5, "all methods": {"on_each_member's_sign": {"agree": 3, "disagree": 0}, "on_each_pair's_order": {"agree": 3, "disagree": 0}}, "r²SCAN against r²SCAN+rVV10": {"on_each_member's_sign": {"agree": 3, "disagree": 0}, "on_each_pair's_order": {"agree": 3, "disagree": 0}, "mean_difference": 8.33, "mean_absolute_difference_as_percent_of_the_mean_size": 5.3, "mean_absolute_difference_in_changes_between_members_as_percent_of_their_mean_size": 4.0}, "HSE06 against r²SCAN+rVV10": {"on_each_member's_sign": {"agree": 3, "disagree": 0}, "on_each_pair's_order": {"agree": 3, "disagree": 0}, "mean_difference": 1.67, "mean_absolute_difference_as_percent_of_the_mean_size": 1.1, "mean_absolute_difference_in_changes_between_members_as_percent_of_their_mean_size": 6.0}, "PBEsol against r²SCAN+rVV10": {"on_each_member's_sign": {"agree": 2, "disagree": 0}, "on_each_pair's_order": {"agree": 1, "disagree": 0}, "mean_difference": -35.5, "mean_absolute_difference_as_percent_of_the_mean_size": 21.2, "mean_absolute_difference_in_changes_between_members_as_percent_of_their_mean_size": 51.1}}}]}